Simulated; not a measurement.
{"series": "Al(CH3)* → Al* + CH3* on γ-TiAl(110)", "what_changes": "the layer that covers the face", "about": "These values are gathered from the members' own records, and the series may have further members that aren't given here. A pair of members is compared in the methods that have both. The methods disagree on it if two put it in opposite orders, each by more than any stated margin, and it's otherwise too close to tell if one is within that margin. Signs are counted likewise. A percentage is null where the mean size is within the margin. Agreement between methods doesn't show that they're right.", "quantities": [{"quantity": "the top above the reactants, in eV", "methods_and_checks": ["Plane-wave PAW DFT. rev-vdW-DF2 made the structures and vibrations, from starts that learned potentials proposed, and r²SCAN+rVV10, optB88-vdW and RPBE are single points on those structures. optB88-vdW is close kin to rev-vdW-DF2, so their agreement shows little. RPBE has no dispersion, so it binds large fragments too weakly, to the slab and to each other. A star marks what is adsorbed. Energies are electronic, with no zero-point energy unless they say so. PET-MAD ran with D3 dispersion. A covered cell keeps its whole layer, and no barrier to getting through that is counted. Against 15 barriers of small molecules on Ru, Rh, Ir and NiAl, derived from measurements (three are those of functionals that match molecular beams, one of them RPBE), the mean absolute error was 0.41 eV (46% of the mean size) in rev-vdW-DF2, 0.50 (55%) in r²SCAN+rVV10, 0.35 (39%) in optB88-vdW and 0.16 (18%) in RPBE. On average rev-vdW-DF2 put the 7 from the gas 0.56 eV (77%) too low, the 5 splittings on the surface 0.29 eV (31%) too low and the 3 recombinations 0.28 eV (22%) too high. In rev-vdW-DF2, 29 differences between them of over 0.2 eV (0.87 on average) were 58% off, and 86% had the right sign. So rev-vdW-DF2 missed our pass mark (0.2 eV and 25%, with differences under 50% off and 85% right in sign). RPBE met it. Trends between faces are barely tested. No measured case had a halogen, a precursor or a large ligand, or was on Mo or a silicide. That check is of clean faces. Among spectators only two values were checked, water's binding among O on Ru and CO's barrier to burning among O on Rh (with 0.44 of a layer, against the measured 0.5), and the mean absolute error was 0.18 eV (20% of the mean size) in rev-vdW-DF2, 0.33 (37%) in r²SCAN+rVV10, 0.18 (21%) in optB88-vdW and 0.27 (30%) in RPBE. These are too few for a pass."], "members": [{"member": "none", "rev-vdW-DF2": 1.23, "r²SCAN+rVV10": 1.4, "optB88-vdW": 1.22, "RPBE": 1.28}, {"member": "C*, 15 in the cell, or 11.0 a nm²", "note": "Its own record lists doubts.", "rev-vdW-DF2": 1.09, "r²SCAN+rVV10": 1.22, "optB88-vdW": 1.09, "RPBE": 1.26}, {"member": "Al*, 21 in the cell, or 15.3 a nm²", "note": "Its own record lists doubts.", "rev-vdW-DF2": 0.69, "r²SCAN+rVV10": 0.68, "optB88-vdW": 0.74, "RPBE": 0.75}], "agreement": {"margin": 0.05, "all methods but RPBE": {"on_each_member's_sign": {"agree": 3, "disagree": 0}, "on_each_pair's_order": {"agree": 3, "disagree": 0}}, "all methods": {"on_each_member's_sign": {"agree": 3, "disagree": 0}, "on_each_pair's_order": {"agree": 2, "disagree": 0, "too_close_to_tell": 1}}, "r²SCAN+rVV10 against rev-vdW-DF2": {"on_each_member's_sign": {"agree": 3, "disagree": 0}, "on_each_pair's_order": {"agree": 3, "disagree": 0}, "mean_difference": 0.0967, "mean_absolute_difference_as_percent_of_the_mean_size": 10.3, "mean_absolute_difference_in_changes_between_members_as_percent_of_their_mean_size": 33.3}, "optB88-vdW against rev-vdW-DF2": {"on_each_member's_sign": {"agree": 3, "disagree": 0}, "on_each_pair's_order": {"agree": 3, "disagree": 0}, "mean_difference": 0.0133, "mean_absolute_difference_as_percent_of_the_mean_size": 2.0, "mean_absolute_difference_in_changes_between_members_as_percent_of_their_mean_size": 11.1}, "RPBE against rev-vdW-DF2": {"on_each_member's_sign": {"agree": 3, "disagree": 0}, "on_each_pair's_order": {"agree": 2, "disagree": 0, "too_close_to_tell": 1}, "mean_difference": 0.0933, "mean_absolute_difference_as_percent_of_the_mean_size": 9.3, "mean_absolute_difference_in_changes_between_members_as_percent_of_their_mean_size": 22.2}}}]}